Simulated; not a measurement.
{"formula": "La2Mn2Si2C", "space_group": "C2/m", "property": "electric field gradients and quadrupole couplings", "method": {"name": "r²SCAN", "program": "dft", "known_error": "In our tests on 74 crystals, none a known magnet or with a U, 83 quadrupole couplings lay typically 10% from the measured ones, but small ones can be far off, and in four salts with nearly degenerate d orbitals Fe's Mössbauer splittings were mostly 1.6 to 3 times too large."}, "notes": ["The gradients are for atoms at rest. Vzz is the tensor's principal value of largest size. A coupling is the size of eQVzz/h, for the isotope's tabulated quadrupole moment Q (Stone, IAEA, INDC(NDS)-0833, 2021).", "The gradients are those of the magnetic state, whose order, uneven filling of the orbitals or slight distortion can give a site a gradient or an asymmetry that the structure's symmetry forbids. Where it makes a site's atoms differ, the largest is given. An NQR line leaves out the hyperfine field of that order, which would split it.", "The remaining notes are on the crystal's structure and ground state.", "r²SCAN can give a metal moments that are too large, or that the real one lacks, and can choose the wrong order."], "caution": "Some of these results are doubtful; see the notes after them.", "structure": {"cell": {"a": 11.257, "b": 4.09, "c": 7.233, "beta": 126.89}, "sites": [["La", "4i", 0.4393, 0, 0.6982], ["Mn", "4i", 0.1923, 0, 0.081], ["Si", "4i", 0.171, 0, 0.724], ["C", "2a", 0, 0, 0]], "relaxed_in": "r²SCAN", "starting_structure": "a calculated one, made by putting other elements into a structure from the Materials Project or the Crystallography Open Database and relaxing it with the learned potential PET-OMat"}, "values": {"sites": {"La": {"Vzz_1e21_V_per_m2": -3.78, "asymmetry": 0.41, "isotope": "139La", "quadrupole_coupling_size_MHz": 18.8, "highest_NQR_line_MHz": 3.97}, "Mn": {"Vzz_1e21_V_per_m2": -2.39, "asymmetry": 0.9, "Vzz_axis": "towards a neighbouring C", "isotope": "55Mn", "quadrupole_coupling_size_MHz": 19.0, "highest_NQR_line_MHz": 5.12}, "Si": {"Vzz_1e21_V_per_m2": 3.92, "asymmetry": 0.2}, "C": {"Vzz_1e21_V_per_m2": -2.95, "asymmetry": 0.04}}}, "ground_state": {"method": "r²SCAN", "program": "dft", "energy_above_hull_meV_per_atom": 30, "magnetic_order": "antiferromagnetic"}, "notes_on_the_results": {"notes": ["By Löwdin's projections, Mn's d orbitals hold 5.67 electrons, and dxy + dx²−y² − (dxz + dyz)/2 − dz² is +0.12, with z along the axis of Vzz. These counts move charge from anions to cations, so they compare only between sites with like neighbours, and to about 0.03 electron. A positive imbalance makes Vzz more positive, but uneven p orbitals, which aren't counted, often outweigh it.", "At La, Si and C, a coarser mesh of k-points may change the gradient by up to a quarter, or by 0.04 × 10²¹ V/m² where it is small.", "Where the asymmetry is near 1, Vzz's sign and axis say little."]}, "run_times": {"this_property": ["r²SCAN single point with electric field gradients, 2 runs (14 atoms, spin-polarised): 26 s (320 k-points) and 39 s (720 k-points) on 16 vCPUs (AMD EPYC).", "r²SCAN single point (14 atoms, 320 k-points, spin-polarised): 31 s on 16 vCPUs (AMD EPYC).", "Together these used 26 vCPU-minutes."]}}